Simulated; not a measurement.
{"formula": "Ga3AlAs4", "space_group": "P-43m", "property": "a dopant's or impurity's charge states, levels and formation energy", "of": {"defect": "interstitial Co"}, "series": ["Guests between the atoms in Ga3AlAs4 (P-43m)", "Co between the atoms in different crystals"], "results": {"r²SCAN": {"method": {"name": "r²SCAN supercell at one k-point, searched from several starting structures in PBEsol, corrected for its size, and set against HSE06's band edges, with the energies of the states that are stable or nearly so from a larger supercell of 96 atoms at four k-points", "program": "VASP 6.6.1 for the supercells and the alignment of the band edges, and our DFT code for the host's permittivities, gap in HSE06 and competing phases, with our own scripts for the search, the relaxations and the size correction", "known_error": "As it's run here, against 10 measured levels of interstitials (all in Si or Ge), this method was 0.08 eV off on average, or 7% of the gap (18% at worst), where guessing mid-gap is 27% off. Any that it didn't find in the gap (2) count as at its edge. That passed our mark. The tests of the method as it's run here weren't blind: the calculation, and our rules for which values count, were refined after results on those cases had been seen, though nothing was fitted to them. Formation energies were checked only for 8 interstitial 3d metals in Si, and were 0.43 eV (16%) from measured ones on average, and mostly too low.", "formation_energies": "They are VASP's, all lowered by 0.03 eV, which is our DFT code's difference from it on single points at a charge of +1, each with its own elements. That is because VASP's PAW files here are lighter."}, "values": {"host_band_gap_in_HSE06_eV": 1.67, "stable_charges": [1, 0, -1], "transition_levels": [{"charges": "+1/0", "above_valence_band_eV": 1.57, "below_conduction_band_eV": 0.1}, {"charges": "0/-1", "above_valence_band_eV": 1.63, "below_conduction_band_eV": 0.04}], "formation_energy_with_fermi_level_at_valence_band_top_eV": {"+2": 1.71, "+1": 1.19, "0": 2.76, "-1": 4.39}, "formation_energy_with_fermi_level_in_mid_gap_eV": 2.02, "growth_for_these_energies": {"favours_the_defect": "most", "chemical_potentials_from_elements_at_0_K_eV": {"Co": -0.19}, "in_equilibrium_with": ["solid CoAs₂ from the Materials Project", "solid CoAl from the Materials Project", "solid AlAs from the Materials Project"]}, "unpaired_electrons": {"+1": 2, "0": 1, "-1": 0}}, "bader_charges": {"method": "Bader's partition of r²SCAN's density in our DFT code, on VASP's structures and spins, in units of e. They are usually much smaller than formal charges.", "by_the_cell's_charge": {"+1": {"guest": 0.35, "nearest_neighbours": [{"element": "Ga", "count": 3, "mean_charge": 0.72, "in_the_perfect_crystal": 0.77}, {"element": "Al", "count": 1, "mean_charge": 2.1, "in_the_perfect_crystal": 2.1}, {"element": "As", "count": 6, "mean_charge": -1.08, "in_the_perfect_crystal": -1.1}]}, "0": {"guest": 0.15, "nearest_neighbours": [{"element": "Ga", "count": 3, "mean_charge": 0.69, "in_the_perfect_crystal": 0.77}, {"element": "As", "count": 3, "mean_charge": -1.1, "in_the_perfect_crystal": -1.1}]}, "−1": {"guest": -0.22, "nearest_neighbours": [{"element": "Ga", "count": 2, "mean_charge": 0.68, "in_the_perfect_crystal": 0.77}, {"element": "Al", "count": 1, "mean_charge": 2.1, "in_the_perfect_crystal": 2.1}, {"element": "As", "count": 3, "mean_charge": -1.12, "in_the_perfect_crystal": -1.1}]}}}, "second_code": {"method": "Our DFT code repeated the stable states in r²SCAN as single points on VASP's structures and spins, with its own PAW files and its own energies of the elements. It then searched each for a lower electronic state, with the spin free and the atoms held. The structures, the band edges, any change in a larger supercell and any hydrogen-like estimate are taken from the first calculation, so those aren't checked.", "levels_above_valence_band": {"(+1/0)": {"VASP_eV": 1.57, "dft_eV": 1.59, "difference_as_percent_of_the_gap": 1.6}, "(0/−1)": {"VASP_eV": 1.63, "dft_eV": 1.68, "difference_as_percent_of_the_gap": 2.8}}, "formation_energy_from_the_elements_in_mid_gap": {"VASP_eV": 1.86, "dft_eV": 1.84, "difference_as_percent": -1.4}, "search_by_charge": {"+1": "It found no state more than 0.05 eV lower.", "0": "It found no state more than 0.05 eV lower.", "−1": "It found no state more than 0.05 eV lower."}}, "g0w0": {"method": "Our DFT code ran G₀W₀ from r²SCAN, without spin–orbit coupling, on the host's own cell, with a k-mesh of 3×3×3, and on the defect's closed shells, with the supercell's 48 sites and one k-point. A closed shell's quasiparticle gives the level with the atoms held, and our own code corrects that for the cell's size, taking its charge as a point. VASP's energy of the relaxation that follows is added where an electron leaves, and subtracted where one arrives. A level that takes several electrons at once is the mean of its steps. These levels weren't converged in the cell's size or checked against measurements, and a d or f level can depend strongly on the functional from which G₀W₀ starts.", "host's_gap_eV": 1.77, "levels": {"(0/−1)": {"r²SCAN's_level_as_percent_of_HSE06's_gap": 98, "G₀W₀'s_level_above_its_valence_band_eV": 1.75, "as_percent_of_its_gap": 99, "steps": [{"from_charge": -1, "to_charge": 0, "G₀W₀'s_level_with_the_atoms_held_eV": 1.64, "r²SCAN's_relaxation_energy_eV": 0.26, "doubt": "Relaxed from its copy nearest the initial structure, the final state lies 0.06 eV higher in this supercell, so the relaxation energy is unsure by at least that difference.", "change_in_a_larger_supercell_eV": -0.15}]}}}}, "HSE06": {"method": {"name": "HSE06 supercell at one k-point, with the atoms relaxed from where r²SCAN left them after a search in PBEsol, and corrected for its size, with r²SCAN's changes of energy in a larger supercell of 96 atoms at four k-points", "program": "Our DFT code, after the semilocal runs in VASP 6.6.1, with our own scripts for the search, the relaxations and the size correction", "known_error": "As it's run here, against 9 measured levels of interstitials (all in Si or Ge), this method was 0.13 eV off on average, or 12% of the gap (28% at worst), where guessing mid-gap is 26% off. Any that it didn't find in the gap (2) count as at its edge. That missed our pass mark, since it lacked over a fifth of the levels. It gave no value for 1 more. The tests of the method as it's run here weren't blind: the calculation, and our rules for which values count, were refined after results on those cases had been seen, though nothing was fitted to them."}, "values": {"host_band_gap_eV": 1.67, "stable_charges": [1, 0], "further_charges_may_be_stable": true, "transition_levels": [{"charges": "+1/0", "above_valence_band_eV": null, "below_conduction_band_eV": null}]}}, "DD-RSH-CAM": {"method": {"name": "DD-RSH-CAM supercell at one k-point, with the atoms relaxed from where r²SCAN left them after a search in PBEsol, and corrected for its size, with r²SCAN's changes of energy in a larger supercell of 96 atoms at four k-points", "program": "Our DFT code, after the semilocal runs in VASP 6.6.1, with our own scripts for the search, the relaxations and the size correction", "known_error": "As it's run here, against 9 measured levels of interstitials (all in Si or Ge), this method was 0.23 eV off on average, or 20% of the gap (54% at worst), and mostly too high, where guessing mid-gap is 26% off. Any that it didn't find in the gap (2) count as at its edge. That missed our pass mark, since it lacked over a fifth of the levels. It gave no value for 1 more. The tests of the method as it's run here weren't blind: the calculation, and our rules for which values count, were refined after results on those cases had been seen, though nothing was fitted to them."}, "values": {"host_band_gap_eV": 1.89, "stable_charges": [2, 1, 0], "further_charges_may_be_stable": true, "transition_levels": [{"charges": "+2/+1", "above_valence_band_eV": 0.35, "below_conduction_band_eV": 1.54}, {"charges": "+1/0", "above_valence_band_eV": null, "below_conduction_band_eV": null}], "capture_of_a_carrier": {"charge_before": 2, "captures": "electron", "zero_phonon_line_eV": 1.54, "relaxation_energy_eV": 0.45, "mean_phonon_energy_meV": null, "huang_rhys_factor": null, "classical_barrier_to_nonradiative_capture_eV": null, "emission_peak_if_radiative_eV": 1.09, "emission_width_at_300_K_eV": null}}}}, "agreement": "The functionals r²SCAN, HSE06 and DD-RSH-CAM agree that this defect can turn positive (a donor level), but not on whether it can also turn negative (an acceptor level): in r²SCAN it is stable at a charge of +1, 0 and −1; in HSE06 at +1 and 0; in DD-RSH-CAM at +2, +1 and 0. A level counts here however deep it is, and needn't dope the crystal. Further charges may be stable in HSE06 and DD-RSH-CAM. No level has a value in two of them. Levels that aren't settled in HSE06 and DD-RSH-CAM are left out of this comparison, and may differ more. These results aren't independent: the hybrids start from r²SCAN's structures and spins, or from each other's, and try no other charge, and r²SCAN takes HSE06's band edges. At a charge of −1 their spins differ, with a net moment of 0 μB in r²SCAN, 0 μB in HSE06 and 2 μB in DD-RSH-CAM.", "formation_energy_from_the_elements_in_mid_gap": {"about": "The guest comes from its element at 0 K, and any atom that it replaces returns to its own, so no compound limits their chemical potentials. The Fermi level is in the middle of HSE06's gap, and each method has its own lowest charge there. The elements have r²SCAN's structures and magnetic orders in each method, but for weak moments and moves worth under 0.05 eV, and any change that r²SCAN found in a larger supercell is added in each. Unless it's noted otherwise, the r²SCAN and rev-vdW-DF2 values are VASP's, shifted by our DFT code's difference from it on single points in r²SCAN. The HSE06 value comes from the same code and supercells as its levels, with no dispersion forces. The rev-vdW-DF2 value comes from single points in VASP on r²SCAN's structures and spins, at each charge within 0.5 eV of the lowest in r²SCAN. HSE06's and rev-vdW-DF2's formation energies haven't been checked against measurements.", "r²SCAN": {"program": "VASP, shifted towards our DFT code", "charge": 1, "energy_eV": 1.84}, "HSE06": {"no_value": "It isn't settled in this method."}, "rev-vdW-DF2": {"program": "VASP, shifted towards our DFT code", "charge": 1, "energy_eV": 2.23}, "agreement": {"on_the_sign": "they agree", "spread_eV": 0.39, "spread_as_percent_of_the_mean_size": 19}}, "explaining_quantities": {"about": "These are for the first supercell, and the charges that came out stable, except those whose energy is only an estimate. Each functional relaxes from the last one's structure, and stops once it's predicted to gain under 8 meV more (16 in r²SCAN, after its first step), so distances may be a few hundredths of an Å off its own minimum, or still the last one's. One k-point can split bonds that should be equal, by as much as 6% for a soft centre in a narrow gap, and so a splitting of that size doesn't show a real distortion. A guest's move off its site may be false too. Orbitals are Kohn–Sham ones at the supercell's one k-point, which misses the band edges, and count from that functional's own valence-band top with no correction for the cell's charge, so they aren't transition levels. The nearest atoms needn't all be bonded.", "host_band_edges_on_r²SCAN's_structure_with_the_mean_potentials_aligned": {"r²SCAN": {"valence_band_top_eV": 0.0, "conduction_band_bottom_eV": 1.28}, "HSE06": {"valence_band_top_eV": -0.18, "conduction_band_bottom_eV": 1.49}}, "host_static_permittivity_in_r²SCAN_principal_values": [12.6, 12.6, 12.6], "r²SCAN": {"moments_and_shares": "within VASP's atomic spheres", "by_charge": {"+1": {"nearest_atoms_Å": {"Al": [2.54], "Ga": [2.55, 2.55, 2.55], "As": [2.81, 2.82, 2.82, 2.83, 2.84, 2.85]}, "largest_move_of_a_host_atom_Å": 0.1, "the_cell's_moment_μB": 2, "moment_on_the_guest_μB": 1.82, "highest_filled_orbital": {"eV": -0.45, "percent_on_the_guest": 62}, "lowest_empty_orbital": {"eV": 1.65, "percent_on_the_guest": 20}}, "0": {"nearest_atoms_Å": {"As": [2.39, 2.4, 2.46], "Ga": [2.43, 2.45, 2.46]}, "largest_move_of_a_host_atom_Å": 0.1, "the_cell's_moment_μB": 1, "moment_on_the_guest_μB": 1.19, "highest_filled_orbital": {"eV": 0.79, "percent_on_the_guest": 69}, "lowest_empty_orbital": {"eV": 1.65, "percent_on_the_guest": 71}}, "-1": {"no_atom_moved_in_this_functional": true, "nearest_atoms_Å": {"As": [2.34, 2.39, 2.4], "Ga": [2.36, 2.38], "Al": [2.49]}, "largest_move_of_a_host_atom_Å": 0.13, "the_cell's_moment_μB": 0, "highest_filled_orbital": {"eV": 0.99, "percent_on_the_guest": 80}, "lowest_empty_orbital": {"eV": 1.89, "percent_on_the_guest": 11}}}}, "HSE06": {"moments_and_shares": "Hirshfeld's and Voronoi's, in our DFT code", "by_charge": {"+1": {"is_settled": false, "nearest_atoms_Å": {"Al": [2.55], "Ga": [2.57, 2.57, 2.57], "As": [2.81, 2.82, 2.82, 2.83, 2.83, 2.84]}, "largest_move_of_a_host_atom_Å": 0.12, "the_cell's_moment_μB": 2, "moment_on_the_guest_μB": 1.85, "highest_filled_orbital": {"eV": -0.65, "percent_on_the_guest": 4}, "lowest_empty_orbital": {"eV": 2.02, "percent_on_the_guest": 10}}}}, "DD-RSH-CAM": {"moments_and_shares": "Hirshfeld's and Voronoi's, in our DFT code", "by_charge": {"+2": {"nearest_atoms_Å": {"As": [2.51, 2.52, 2.53, 2.53], "Ga": [2.9, 2.91, 2.91, 2.93], "Al": [2.93, 2.93]}, "largest_move_of_a_host_atom_Å": 0.15, "the_cell's_moment_μB": 3, "moment_on_the_guest_μB": 2.72, "highest_filled_orbital": {"eV": -0.74, "percent_on_the_guest": 1}, "lowest_empty_orbital": {"eV": 1.86, "percent_on_the_guest": 17}}, "+1": {"nearest_atoms_Å": {"Al": [2.56], "Ga": [2.58, 2.58, 2.58], "As": [2.81, 2.82, 2.82, 2.83, 2.84, 2.84]}, "largest_move_of_a_host_atom_Å": 0.13, "the_cell's_moment_μB": 2, "moment_on_the_guest_μB": 1.96, "highest_filled_orbital": {"eV": -0.67, "percent_on_the_guest": 1}, "lowest_empty_orbital": {"eV": 2.09, "percent_on_the_guest": 9}}}}}, "structure": {"host": {"relaxed_in": "r²SCAN", "relaxed_by": "our DFT code", "cell": {"a": 5.671}, "sites": [["Ga", "3c", 0, 0.5, 0.5], ["Al", "1a", 0, 0, 0], ["As", "4e", 0.2498, 0.2498, 0.2498]], "starting_structure": "an ordered model of a disordered alloy, made by putting other elements into a structure from the Materials Project or the Crystallography Open Database and relaxing it with the learned potential PET-OMat"}, "defect_in_r²SCAN": {"supercell_vectors_Å": [[-5.671, -5.671, 5.671], [-5.671, 5.671, 5.671], [-5.671, 0.0, -11.342]], "the_16_nearest_atoms_from_the_guest_by_charge_Å": {"+1": [["Al", 1.46, -1.47, -1.46], ["Ga", 1.47, 1.46, 1.48], ["Ga", -1.47, -1.47, 1.47], ["Ga", -1.49, 1.46, -1.47], ["As", -0.01, -0.02, -2.81], ["As", 2.82, -0.01, 0.0], ["As", -0.01, 2.82, 0.0], ["As", 0.0, -2.83, 0.0], ["As", 0.0, -0.01, 2.84], ["As", -2.85, -0.01, 0.01], ["Ga", 1.41, 1.41, -4.25], ["Ga", 4.23, -1.45, 1.44], ["Al", 1.41, 4.26, -1.41], ["Ga", 4.26, 1.41, -1.42], ["Ga", -1.45, -1.45, -4.24], ["Ga", -1.43, 4.26, 1.42]], "0": [["As", -2.09, 0.79, 0.85], ["As", 0.86, 0.79, -2.1], ["Ga", -0.6, 2.28, -0.6], ["Ga", -0.58, -0.64, 2.29], ["Ga", 2.3, -0.64, -0.59], ["As", 0.86, -2.14, 0.85], ["As", -1.98, -2.03, -1.99], ["Ga", -3.46, -0.63, -0.59], ["Ga", -0.58, -0.64, -3.47], ["Ga", -0.58, -3.5, -0.59], ["As", 0.84, 3.64, 0.84], ["As", 0.84, 0.79, 3.68], ["As", 3.69, 0.78, 0.85], ["Al", 2.25, 2.2, 2.25], ["As", -2.01, 3.64, -2.03], ["As", -1.99, -2.05, 3.69]], "-1": [["As", -1.98, 0.87, 0.89], ["Ga", -0.4, 2.27, -0.5], ["Ga", -0.43, -0.51, 2.29], ["As", 0.99, 0.79, -2.02], ["As", 0.97, -2.04, 0.83], ["Al", 2.38, -0.53, -0.51], ["As", -1.82, -1.96, -1.96], ["Al", -3.27, -0.56, -0.56], ["Ga", -0.43, -0.58, -3.44], ["Ga", -0.45, -3.46, -0.56], ["As", 1.01, 3.73, 0.88], ["As", 0.99, 0.87, 3.74], ["Ga", 2.39, 2.26, 2.27], ["As", 3.84, 0.86, 0.88], ["As", -1.81, 3.66, -1.95], ["As", -1.82, -1.97, 3.7]]}}}, "notes": {"on all the methods": ["Charges from +4 to −1 were calculated, in a supercell of 48 atoms whose images lie 9.8 Å apart. There, at one mean-value k-point, away from Γ, VASP relaxed 140 defect structures with PBEsol, and then, with r²SCAN, the best at each charge that the defect held. A relaxation stops, often at its first step in the second functional, once it is predicted to gain under 4 meV more in the first or 8 meV in the second (16 after its first step), and that gain is counted. One that runs out of steps may have up to 50 meV left. The size correction (after Kumagai and Oba) uses a static permittivity of 12.6. Of the structures in PBEsol, 72 began from random places, at charges of +1, 0 and −1. An earlier best structure at each such charge was also relaxed further in PBEsol, towards a tolerance of 0.2 meV. Where PBEsol left other forms near the best there, the lowest few were relaxed in r²SCAN too. Last, nine in PBEsol began from the best structure of a nearby charge, which led to a lower state at a charge of +2. That stage, with its finds carried to nearby charges, lowered the first supercell's own state by 0.07 eV at +2 and 0.14 eV at 0. Since the first supercell's size can decide between close structures, six more of them, at charges of 0 and −1, were relaxed in r²SCAN in a larger one too. No clearly lower state came of that.", "Only its likeliest places and some random ones were calculated, so a lower one may have been missed.", "A guest that takes a host atom's site, and leaves that atom between the others, can count as this defect too, but the search often misses such forms. The values aren't compared with those of the two as separate defects, which may cost less.", "Only the nearest neighbours are listed, so longer bonds may be left out.", "Every value leaves out spin–orbit coupling, which in r²SCAN narrows the host's gap by 0.10 eV (8%).", "The host was relaxed with its symmetry kept. On a coarser k-mesh that both codes took, VASP's gap with the supercell's PAW files differs from our DFT code's in HSE06 by −0.017 eV (−1.0%), and in DD-RSH-CAM by −0.084 eV (−4.5%). The conduction-band bottom is set by our DFT code's gap, so depths below it from VASP's cells would change by as much against VASP's own.", "DD-RSH-CAM's share of exact exchange comes from the electronic permittivity in r²SCAN, and wasn't made self-consistent. Fitted to the screening in the random-phase approximation on r²SCAN's bands, its inverse range is 1.20 Å⁻¹.", "The search can still miss a lower structure. In 91 settled defects of a random sample, twelve further random starting structures at each charge that they held lowered the least energy at some Fermi level by over 0.1 eV in 11, in r²SCAN's first supercell. The median of those falls was 0.4 eV (17% of the gap), and the largest 1.9 eV. Counting unstable charges too, 27 of 424 states fell by over 0.1 eV. This record's search had one more round than was tested there, and how often that still misses a structure wasn't measured.", "At a charge of +2 and 0, the search's last stage replaced its earlier state, for a gain of under 0.5 eV. That earlier state could still be the lower in a larger supercell or a hybrid.", "To scale any error here, 0.1 eV is 6% of this crystal's gap in HSE06. The tests and other runs of ours that the methods' notes cite mostly used earlier builds of the programs."], "on r²SCAN": ["Aligned by the mean electrostatic potential, HSE06's valence-band top lies 0.18 eV below r²SCAN's, and its conduction-band bottom 0.21 eV above r²SCAN's, whose gap is 1.28 eV with the supercell's settings. Unless it is said below, a deep level stays put while those edges move, so its depth changes by that edge's shift.", "With r²SCAN, VASP also relaxed the states that are stable or nearly so in a larger supercell, of 96 atoms whose images lie 13.9 Å apart, and corrected them likewise. That changed their energies by 0.00 eV at +1, +0.19 eV at 0 and +0.04 eV at −1. In that cell they and the perfect crystal were last relaxed with four k-points in place of one, which by itself changed their energies by up to 0.02 eV. The results include those changes, while the structures are the first cell's. Any other charge takes the change of the nearest one that was repeated. Counting from the valence-band top, the first cell alone gave (+1/0) at 1.38 eV. A still larger cell might move (+1/0) and (0/−1) by up to as much again, either way.", "At a charge of +1, with two unpaired electrons and 93% of the atoms' spin on one Co, it has 1 Al at 2.54 Å, 3 Ga at 2.55 Å and 6 As at 2.81 to 2.85 Å. At a charge of 0, with one unpaired electron and 89% of the atoms' spin on one Co, it has 3 As at 2.39 to 2.46 Å and 3 Ga at 2.43 to 2.46 Å. At a charge of −1, it has 3 As at 2.34 to 2.40 Å, 2 Ga at 2.36 to 2.38 Å and 1 Al at 2.49 Å.", "These energies put the crystal 3 meV per atom above its competing phases of other formulas, which is within the functional's error, so it is taken as level with them, which narrows the chemical potentials' range or fixes them. From its element at 0 K, whatever else that would form, it costs 0.19 eV less.", "Where Co has a partly filled d or f shell, its levels are less sure, since r²SCAN misplaces such a shell.", "With the Fermi level at the valence-band top, the formation energy is 3.66 eV at a charge of +4 and 2.60 eV at +3. By these runs those charges are never stable, and in a larger cell the defect may not keep them.", "The level (0/−1) lies inside r²SCAN's own conduction band, and would leave the gap if it moved with that edge to HSE06's. The level (0/−1) lies so near the conduction-band bottom that the charge −1 may not be stable. The charge 0 is stable by only 0.03 eV, which is within this method's error, so it may not be stable at all.", "The chemical potentials rest on energies at 0 K in r²SCAN, by our DFT code, of the elements, the host and any competing phases, each relaxed within its symmetry and searched for lower magnetic states in small cells. Those phases were picked from lists of known and predicted crystals by earlier calculations and learned potentials' estimates, so one may have been missed. Unmeasured cells that seem to be only the host with a little of the guest weren't counted."], "on HSE06": ["Our DFT code then relaxed the perfect cell and six of the defect's structures in HSE06, on the same lattice. The perfect cell's atoms hardly moved. The valence-band top and the gap of 1.67 eV are HSE06's by our DFT code for the crystal's own cell, whose atoms were relaxed likewise, but on a k-mesh and with its symmetry kept. That hardly changed the gap.", "At each structure's end our DFT code searched for a lower electronic state, with the net spin free. The atoms were held in that search, so it can miss a state that is lower only once they have moved. At a charge of +4 it found a state 0.03 eV lower, with a net moment of 3.0 μB, which isn't counted, since a carrier is in a band or a wide orbital there, which gains too much by exchange with itself in so small a cell. At a charge of −1 it found a state 0.06 eV lower, with a net moment of 0.0 μB, which isn't counted, since a carrier is in a band or a wide orbital there, which gains too much by exchange with itself in so small a cell.", "With r²SCAN, VASP also relaxed the states that are stable or nearly so in a larger supercell, of 96 atoms whose images lie 13.9 Å apart, and corrected them likewise. That changed their energies by 0.00 eV at +1, +0.19 eV at 0 and +0.04 eV at −1. In that cell they and the perfect crystal were last relaxed with four k-points in place of one, which by itself changed their energies by up to 0.02 eV. HSE06 wasn't run in that cell, and its energies at those charges are given the same changes. A still larger cell might move a level by up to as much again, either way. Any other charge takes the change of the nearest one that was repeated.", "As the Fermi level rises through the gap, the defect's charge goes from +1 to 0. (+1/0) isn't settled: at a charge of 0, a further electron may well be held like the one before it, but this method can't show by how much. It isn't known whether the defect can turn negative.", "Counting from the valence-band top, the study from r²SCAN's energies, in the same gap, has (+1/0) at 1.57 eV; (0/−1) at 1.63 eV.", "At a charge of +1, with two unpaired electrons and 92% of the atoms' spin on one Co, it has 1 Al at 2.55 Å, 3 Ga at 2.57 Å and 6 As at 2.81 to 2.84 Å.", "In HSE06 some of the charge is in a band at a charge of +3, so that state is left out.", "The defect's own relaxation in HSE06 gained 0.03 eV at +4, 0.01 eV at +2, 0.01 eV at +1, 0.03 eV at 0 and 0.01 eV at −1.", "Where Co has a partly filled d or f shell, its levels are less sure, since its starting structures and spins come from semilocal functionals, and a hybrid too can misplace such a shell.", "These further numbers aren't settled. By HSE06's own states, at +4, +3, +2, +1, 0 and −1, (+1/0) lies 0.28 eV inside the conduction band."], "on DD-RSH-CAM": ["Our DFT code then relaxed the perfect cell and six of the defect's structures in DD-RSH-CAM, on the same lattice. The perfect cell's atoms moved by up to 0.01 Å, which gained 0.01 eV, and the defect's structures were given the same moves beforehand. The valence-band top and the gap of 1.89 eV are DD-RSH-CAM's by our DFT code for the crystal's own cell, whose atoms were relaxed likewise, but on a k-mesh and with its symmetry kept. That widened the gap by 0.01 eV. DD-RSH-CAM's share of exact exchange falls from 100% at short range to 9% at long range, which is the inverse of the crystal's electronic permittivity, and is half way between at 0.4 Å.", "At each structure's end our DFT code searched for a lower electronic state, with the net spin free. The atoms were held in that search, so it can miss a state that is lower only once they have moved. At a charge of −1 the state that counts is that search's, with two unpaired electrons, and lies 2.15 eV below the state with no net spin from which the search began, which is part of its gain on relaxing.", "With r²SCAN, VASP also relaxed the states that are stable or nearly so in a larger supercell, of 96 atoms whose images lie 13.9 Å apart, and corrected them likewise. That changed their energies by 0.00 eV at +1, +0.19 eV at 0 and +0.04 eV at −1. In that cell they and the perfect crystal were last relaxed with four k-points in place of one, which by itself changed their energies by up to 0.02 eV. DD-RSH-CAM wasn't run in that cell, and its energies at those charges are given the same changes. A still larger cell might move a level by up to as much again, either way. Any other charge takes the change of the nearest one that was repeated.", "As the Fermi level rises through the gap, the defect's charge goes from +2 to +1, then 0. (+2/+1) lies 0.35 eV above the valence-band top and 1.54 eV below the conduction-band bottom. (+1/0) isn't settled: at a charge of 0, a further electron may well be held like the one before it, but this method can't show by how much. It isn't known whether the defect can turn negative.", "Counting from the valence-band top, the study from r²SCAN's energies, in HSE06's gap of 1.7 eV, has (+1/0) at 1.57 eV; (0/−1) at 1.63 eV. That puts (+1/0) 0.10 eV and (0/−1) 0.04 eV below HSE06's conduction-band bottom.", "At a charge of +2, with three unpaired electrons and 91% of the atoms' spin on one Co, it has 4 As at 2.52 Å, 4 Ga at 2.90 to 2.93 Å and 2 Al at 2.93 Å. At a charge of +1, with two unpaired electrons and 97% of the atoms' spin on one Co, it has 1 Al at 2.56 Å, 3 Ga at 2.58 Å and 6 As at 2.81 to 2.84 Å.", "In DD-RSH-CAM some of the charge is in a band at a charge of +4 and +3, so those are left out.", "The defect's own relaxation in DD-RSH-CAM gained 0.06 eV at +2, 0.02 eV at +1, 0.13 eV at 0 and 2.33 eV at −1.", "At a charge of +2 the defect can capture an electron from the conduction-band bottom, which frees 1.54 eV. The atoms then rearrange, by 18.8 amu^½ Å in mass-weighted distance, and give 0.45 eV to phonons, so the emission peaks at 1.09 eV. An atom moves by 1.5 Å or more, even to the nearest copy of the final structure. Any error in DD-RSH-CAM's gap passes into these energies. So this capture's relaxation probably includes a step from one well to another, which one pair of parabolas doesn't describe, and no phonon energy, Huang–Rhys factor, barrier or width is given. This isn't the light of a transition within Co's own d or f shells, which wasn't calculated. This hybrid's light, as it's calculated here, wasn't checked against measurement. This capture's relaxation rests on one k-point in the first supercell, and has no usable check on more. ", "Where Co has a partly filled d or f shell, its levels are less sure, since its starting structures and spins come from semilocal functionals, and a hybrid too can misplace such a shell.", "These further numbers aren't settled. By DD-RSH-CAM's own states, at +4, +3, +2, +1, 0 and −1, (+1/0) lies 0.71 eV inside the conduction band. The energy of so spread an electron depends on the cell. At its one k-point, the perfect crystal's lowest empty level lies 0.42 eV above the conduction-band bottom, and the electron gains up to 0.17 eV by exchange with itself."]}, "run_times": ["HSE06 single point, with a search for lower states, in our DFT code (48 atoms): 221 s on 8 vCPUs (AMD EPYC).", "HSE06 relaxation, with a search for lower states, in our DFT code, 7 runs (48 to 49 atoms): 96 to 4,010 s each on 8 vCPUs (AMD EPYC, Intel Xeon).", "HSE06 band edges of the host in our DFT code, 2 runs (8 atoms): 16 to 22 s each on 16 vCPUs (AMD EPYC, Intel Xeon).", "HSE06 relaxation of the host's own cell in our DFT code (8 atoms): 14 s on 8 vCPUs (AMD EPYC).", "DD-RSH-CAM single point, with a search for lower states, in our DFT code, 2 runs (48 to 49 atoms): 241 to 1,346 s each on 8 vCPUs (AMD EPYC).", "DD-RSH-CAM relaxation, with a search for lower states, in our DFT code, 8 runs (48 to 49 atoms): 134 to 15,765 s each on 8 vCPUs (AMD EPYC, Intel Xeon).", "DD-RSH-CAM band edges of the host in our DFT code, 2 runs (8 atoms): 21 to 25 s each on 16 vCPUs (AMD EPYC, Intel Xeon).", "DD-RSH-CAM relaxation of the host's own cell in our DFT code (8 atoms): 29 s on 8 vCPUs (Intel Xeon).", "HSE06 single point of a reference in our DFT code (2 atoms): 239 s on 8 vCPUs (AMD EPYC).", "r²SCAN single point, with a search for lower states, in our DFT code, 4 runs (48 to 49 atoms): 50 to 232 s each on 8 vCPUs (AMD EPYC, Intel Xeon).", "r²SCAN single point of a reference in our DFT code (2 atoms): 28 s on 8 vCPUs (AMD EPYC).", "G₀W₀ of the host in our DFT code (8 atoms): 10 s on 16 vCPUs (AMD EPYC).", "G₀W₀ of a doped supercell in our DFT code (49 atoms): 55 s on 16 vCPUs (Intel Xeon)."]}